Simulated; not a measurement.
{"material": "amorphous ZrO₂ on monolayer MoS₂", "family": "amorphous insulators on monolayer channels", "design": {"channel": "MoS2", "host": "Zr", "guest": null, "share": 0.4, "nitrogen": 0}, "what": "one periodic stack of amorphous ZrO₂ and monolayer MoS₂, with two interfaces", "formula": "Mo12Zr37H8O78S24", "method": "A stack is periodic, with one perfect trigonal prismatic sheet of 12 formula units between the two faces of a film of the insulator. The film was melted and quenched alone by the learned potential PET-MAD, with every mass set to 25 u, and four hydrogens on each face, which extra anions balance (two H₂O in an oxide). Restraints kept it within 21 Å, the anions apart, and each hydrogen on an anion near its face. That potential, with D3's dispersion, laid the sheet on the film and set the stack's height. Then r²SCAN+rVV10 relaxed its atoms for up to about eight steps at Γ, and r²SCAN at one other k-point lined up the sheet and the film's middle by the potentials at their atoms. The insulator's edges are medians over 6 cells of the glass alone, which PET-MAD quenched and r²SCAN relaxed. They are from PBE0 with 1/ε∞ of exact exchange, in one snapshot of PET-MAD's zero-point and 300 K vibrations. The sheet is cut from the 2H crystal, as r²SCAN+rVV10 relaxes that. Its edges are the free sheet's in HSE06, each moved as spin–orbit coupling moves r²SCAN's. The code is our DFT code, but for the crystal, the spin–orbit shifts and the glass's ε∞, which are VASP's.", "check_against_measurements": {"summary": "This method failed its check, against 20 barriers for holes by photoemission on MoS₂ and WS₂ of one or more layers. A change of insulator was 1.31 eV off (root mean square), where 0.5 was allowed and predicting no change gives 1.28. The values were 1.0 eV off, and the worst, one each of TiO₂ and ZnO, 2.5 eV. Three changes of channel on silica were 0.95 eV off, against 0.57. Six conduction edges by internal photoemission were from 0.4 eV too low to 1.4 eV too high. These figures are from before hydrogen was tethered to the anions in the melt. The channel's gap, which the barrier for electrons subtracts, is unchecked, as are the density, the permittivity and the bonds.", "properties": {}}, "caveats": ["The barriers rest on the dipoles of the film's faces, which the potential and the assumed amount of hydrogen set, and the standard errors leave that out. The potential feels no long-range field, and nothing keeps a film unpolarised. So a stack's barriers are for the film's middle, between faces whose own can differ by 2 eV. An insulator that is grown on a sheet may meet it quite differently, and its screening of the sheet's gap isn't included.", "A stack has a gap if r²SCAN gives it over 0.3 eV at its one k-point. The others are averaged in, and the mean is unsound if they are the majority.", "By our own rule, a cell is partly crystallised if its cations' strongest Bragg peak is over half a perfect crystal's. Glassy ones have 0.15 to 0.4 of it, and some lie between.", "The hybrid's gaps of these glasses can miss those of real films by about 2 eV either way. Silica's is 9.9 eV against a measured 8.9 (Afanas'ev and Stesmans, 2000).", "The quick quench leaves defects in some films, such as molecules of water, or silicon with under four anions."], "against_photoemission": "In this design's mean, the barrier for holes is 1.17 eV below one group's measured value. In this design's estimate for four sheets, against channels of more than one layer, the barrier for holes is 0.57 eV above one group's measured value. Those two groups' measurements conflict by about 1.7 eV, once the calculated change with thickness is allowed for.", "this_stack": {"electron_barrier_ev": 1.597, "hole_barrier_ev": 1.762, "r2scan_gap_at_one_k_point_ev": 2.128}, "mean_of_all_stacks": {"electron_barrier_ev": 1.768, "hole_barrier_ev": 1.591, "percent_with_a_gap": 100.0}, "partly_crystallised": false, "strongest_bragg_peak_of_the_cations": 0.319, "closest_pair_across_without_hydrogen": {"atoms": "S–O", "angstrom": 3.08}, "hydrogens_on_no_anion": 0, "quench_ps": 14.7, "structure_from_learned_potential": {"lattice_angstrom": [[11.0, 0.0, 0.0], [-5.5, 9.526, 0.0], [0.0, 0.0, 24.97]], "sites_fractional": [["Mo", 0.1687, 0.6702, 0.0571], ["S", 0.8361, 0.3367, 0.9952], ["S", 0.8349, 0.3363, 0.1196], ["Mo", 0.3354, 0.0029, 0.0573], ["S", 0.0024, 0.6699, 0.995], ["S", 0.0028, 0.6696, 0.1198], ["Mo", 0.1694, 0.1703, 0.0575], ["S", 0.8357, 0.8342, 0.996], ["S", 0.8359, 0.8361, 0.1201], ["Mo", 0.3368, 0.5028, 0.0572], ["S", 0.0034, 0.1701, 0.9955], ["S", 0.0028, 0.1701, 0.1201], ["Mo", 0.5016, 0.8353, 0.0576], ["S", 0.1694, 0.5029, 0.9952], ["S", 0.1708, 0.5046, 0.1187], ["Mo", 0.5022, 0.3368, 0.0572], ["S", 0.1685, 0.0028, 0.9952], ["S", 0.1689, 0.004, 0.1191], ["Mo", 0.6689, 0.6692, 0.0579], ["S", 0.3357, 0.3361, 0.995], ["S", 0.3362, 0.3367, 0.1195], ["Mo", 0.8368, 0.0026, 0.0578], ["S", 0.5031, 0.6697, 0.9953], ["S", 0.5022, 0.6696, 0.1199], ["Mo", 0.6688, 0.1702, 0.0574], ["S", 0.3357, 0.8363, 0.995], ["S", 0.3349, 0.836, 0.1195], ["Mo", 0.8363, 0.5037, 0.0575], ["S", 0.5024, 0.1701, 0.995], ["S", 0.5022, 0.1707, 0.1194], ["Mo", 0.0024, 0.8354, 0.0577], ["S", 0.6695, 0.5036, 0.9953], ["S", 0.669, 0.5028, 0.1198], ["Mo", 0.0024, 0.3361, 0.0576], ["S", 0.6688, 0.0027, 0.9957], ["S", 0.6694, 0.0032, 0.1196], ["O", 0.2025, 0.8529, 0.7584], ["Zr", 0.7842, 0.8123, 0.5807], ["Zr", 0.2529, 0.3089, 0.5201], ["O", 0.6516, 0.623, 0.4466], ["Zr", 0.9875, 0.4451, 0.6796], ["Zr", 0.4892, 0.6458, 0.775], ["O", 0.9821, 0.3251, 0.7536], ["Zr", 0.78, 0.9581, 0.8147], ["O", 0.4156, 0.2076, 0.5936], ["O", 0.8184, 0.2403, 0.6705], ["Zr", 0.9466, 0.2963, 0.2954], ["O", 0.576, 0.0959, 0.3466], ["O", 0.9023, 0.7725, 0.7509], ["O", 0.975, 0.9847, 0.6033], ["O", 0.6074, 0.0837, 0.4504], ["Zr", 0.1076, 0.8998, 0.3032], ["O", 0.1373, 0.3953, 0.4989], ["Zr", 0.1275, 0.9779, 0.7911], ["O", 0.7685, 0.9712, 0.6396], ["Zr", 0.8713, 0.9729, 0.3253], ["Zr", 0.9345, 0.1713, 0.6135], ["O", 0.6761, 0.8756, 0.5116], ["Zr", 0.214, 0.133, 0.6402], ["Zr", 0.5521, 0.1651, 0.6388], ["O", 0.2173, 0.9184, 0.2368], ["Zr", 0.8553, 0.3516, 0.5305], ["O", 0.6873, 0.3018, 0.5792], ["O", 0.0393, 0.1566, 0.6822], ["O", 0.2054, 0.9426, 0.6073], ["O", 0.9794, 0.3843, 0.598], ["Zr", 0.1596, 0.075, 0.4206], ["O", 0.711, 0.6016, 0.5567], ["O", 0.4075, 0.8146, 0.3988], ["O", 0.7037, 0.8676, 0.7358], ["O", 0.4102, 0.6753, 0.4879], ["O", 0.7932, 0.094, 0.2809], ["O", 0.5958, 0.5255, 0.7543], ["O", 0.4476, 0.5728, 0.3804], ["Zr", 0.5682, 0.8695, 0.6749], ["O", 0.452, 0.3703, 0.4889], ["Zr", 0.7844, 0.5931, 0.7146], ["O", 0.106, 0.9705, 0.6969], ["O", 0.8546, 0.9894, 0.889], ["O", 0.0009, 0.1299, 0.4545], ["O", 0.1933, 0.1037, 0.5092], ["Zr", 0.4633, 0.3051, 0.7367], ["O", 0.2881, 0.6227, 0.5816], ["O", 0.2533, 0.1937, 0.7749], ["O", 0.534, 0.9809, 0.6038], ["O", 0.6716, 0.8351, 0.2903], ["O", 0.7323, 0.1047, 0.8094], ["O", 0.9438, 0.8114, 0.5215], ["O", 0.1766, 0.4602, 0.6831], ["Zr", 0.8986, 0.9295, 0.6972], ["Zr", 0.5717, 0.9639, 0.2869], ["Zr", 0.1769, 0.8287, 0.6772], ["O", 0.613, 0.3616, 0.6768], ["O", 0.3132, 0.4733, 0.7853], ["O", 0.0073, 0.3944, 0.2281], ["O", 0.2662, 0.0238, 0.3554], ["O", 0.8897, 0.7389, 0.3054], ["O", 0.3226, 0.3309, 0.6825], ["O", 0.8373, 0.1543, 0.541], ["O", 0.9869, 0.5666, 0.5161], ["Zr", 0.7535, 0.2364, 0.7514], ["O", 0.6397, 0.74, 0.838], ["Zr", 0.0847, 0.3381, 0.4131], ["Zr", 0.5532, 0.7399, 0.4283], ["O", 0.1407, 0.4346, 0.3348], ["Zr", 0.7948, 0.0631, 0.4638], ["O", 0.7261, 0.9193, 0.4008], ["Zr", 0.1891, 0.6054, 0.5024], ["Zr", 0.4209, 0.9675, 0.764], ["O", 0.9693, 0.1804, 0.357], ["O", 0.3295, 0.0188, 0.8284], ["Zr", 0.6868, 0.271, 0.4002], ["Zr", 0.1548, 0.307, 0.744], ["O", 0.5566, 0.7405, 0.6047], ["Zr", 0.157, 0.9095, 0.5294], ["O", 0.5924, 0.0587, 0.7089], ["Zr", 0.827, 0.6235, 0.4814], ["O", 0.025, 0.0142, 0.2759], ["O", 0.3787, 0.1091, 0.6918], ["O", 0.5593, 0.2144, 0.7772], ["O", 0.9413, 0.6654, 0.4174], ["O", 0.0091, 0.6387, 0.6668], ["Zr", 0.4744, 0.8171, 0.5512], ["Zr", 0.8912, 0.591, 0.3461], ["O", 0.3988, 0.7729, 0.2936], ["O", 0.2836, 0.8167, 0.5256], ["Zr", 0.4997, 0.4283, 0.4113], ["O", 0.2556, 0.2971, 0.4186], ["Zr", 0.4109, 0.0009, 0.4056], ["O", 0.0469, 0.918, 0.8616], ["O", 0.4693, 0.823, 0.785], ["O", 0.6781, 0.4526, 0.3738], ["O", 0.8445, 0.4547, 0.7384], ["O", 0.4123, 0.4434, 0.5762], ["O", 0.1095, 0.7, 0.328], ["O", 0.481, 0.2222, 0.4126], ["O", 0.1617, 0.5595, 0.4232], ["O", 0.1513, 0.2533, 0.5915], ["Zr", 0.568, 0.3934, 0.5545], ["O", 0.509, 0.0189, 0.2238], ["Zr", 0.3511, 0.5267, 0.6341], ["O", 0.795, 0.7337, 0.6538], ["O", 0.8705, 0.2876, 0.4453], ["O", 0.0003, 0.9432, 0.3784], ["O", 0.966, 0.037, 0.7762], ["O", 0.2317, 0.9456, 0.4513], ["O", 0.7159, 0.405, 0.4853], ["O", 0.3603, 0.8371, 0.6861], ["O", 0.4661, 0.6543, 0.6956], ["Zr", 0.2584, 0.65, 0.3466], ["O", 0.8485, 0.3759, 0.3384], ["H", 0.2025, 0.9637, 0.2064], ["H", 0.6143, 0.7351, 0.2937], ["H", 0.0656, 0.4435, 0.198], ["H", 0.4072, 0.9813, 0.223], ["H", 0.9859, 0.9419, 0.8818], ["H", 0.3863, 0.1051, 0.8474], ["H", 0.6848, 0.6975, 0.8572], ["H", 0.812, 0.9797, 0.9234]]}, "structure_after_r2scan": {"lattice_angstrom": [[11.0, 0.0, 0.0], [-5.5, 9.526, 0.0], [0.0, 0.0, 24.97]], "sites_fractional": [["Mo", 0.1777, 0.6861, 0.0574], ["S", 0.8443, 0.3522, 0.9951], ["S", 0.8434, 0.352, 0.1202], ["Mo", 0.3449, 0.0189, 0.0576], ["S", 0.0109, 0.6857, 0.995], ["S", 0.0112, 0.6851, 0.1205], ["Mo", 0.1779, 0.1862, 0.0577], ["S", 0.8445, 0.8508, 0.9958], ["S", 0.8447, 0.8522, 0.1208], ["Mo", 0.3451, 0.519, 0.0576], ["S", 0.0116, 0.1864, 0.9955], ["S", 0.011, 0.1856, 0.1205], ["Mo", 0.511, 0.852, 0.0578], ["S", 0.1777, 0.5187, 0.9952], ["S", 0.1787, 0.5199, 0.1196], ["Mo", 0.511, 0.352, 0.0575], ["S", 0.1775, 0.0188, 0.9952], ["S", 0.178, 0.0196, 0.1197], ["Mo", 0.6779, 0.6855, 0.0582], ["S", 0.3446, 0.3523, 0.995], ["S", 0.3448, 0.3524, 0.1202], ["Mo", 0.8448, 0.0186, 0.0578], ["S", 0.5119, 0.6857, 0.9952], ["S", 0.511, 0.6857, 0.1205], ["Mo", 0.6775, 0.1856, 0.0578], ["S", 0.3447, 0.8524, 0.9949], ["S", 0.3442, 0.8518, 0.12], ["Mo", 0.8446, 0.5189, 0.0577], ["S", 0.5111, 0.1855, 0.995], ["S", 0.511, 0.1857, 0.1202], ["Mo", 0.0109, 0.8516, 0.058], ["S", 0.6778, 0.5193, 0.9953], ["S", 0.6777, 0.5182, 0.1204], ["Mo", 0.0105, 0.352, 0.0579], ["S", 0.6775, 0.019, 0.9955], ["S", 0.6782, 0.0188, 0.1203], ["O", 0.1997, 0.849, 0.7576], ["Zr", 0.7808, 0.8067, 0.5805], ["Zr", 0.2502, 0.3018, 0.5204], ["O", 0.6488, 0.6159, 0.4457], ["Zr", 0.9855, 0.4406, 0.6795], ["Zr", 0.4881, 0.6412, 0.7753], ["O", 0.9793, 0.3202, 0.7537], ["Zr", 0.7839, 0.9556, 0.8153], ["O", 0.4107, 0.2006, 0.5923], ["O", 0.8191, 0.2342, 0.6706], ["Zr", 0.9423, 0.2855, 0.2954], ["O", 0.5719, 0.0901, 0.347], ["O", 0.9028, 0.7705, 0.7514], ["O", 0.971, 0.9799, 0.6036], ["O", 0.6052, 0.0758, 0.4504], ["Zr", 0.1061, 0.8949, 0.3041], ["O", 0.1369, 0.3905, 0.4984], ["Zr", 0.1235, 0.9724, 0.7904], ["O", 0.7658, 0.9672, 0.6407], ["Zr", 0.866, 0.96, 0.3254], ["Zr", 0.9307, 0.1667, 0.6137], ["O", 0.678, 0.8716, 0.5131], ["Zr", 0.2109, 0.1283, 0.6405], ["Zr", 0.5453, 0.157, 0.6373], ["O", 0.2151, 0.9152, 0.2372], ["Zr", 0.8524, 0.3469, 0.5302], ["O", 0.6842, 0.2955, 0.5791], ["O", 0.0377, 0.153, 0.6816], ["O", 0.2018, 0.9382, 0.607], ["O", 0.9761, 0.381, 0.5978], ["Zr", 0.1577, 0.0699, 0.4202], ["O", 0.7096, 0.5972, 0.5562], ["O", 0.4067, 0.8109, 0.3966], ["O", 0.7016, 0.8607, 0.7367], ["O", 0.4102, 0.6747, 0.4866], ["O", 0.7874, 0.0822, 0.282], ["O", 0.5943, 0.5209, 0.7533], ["O", 0.4449, 0.5663, 0.3792], ["Zr", 0.5651, 0.8646, 0.676], ["O", 0.4495, 0.3668, 0.4889], ["Zr", 0.7855, 0.592, 0.7149], ["O", 0.1029, 0.966, 0.6964], ["O", 0.8528, 0.9991, 0.8902], ["O", 1.0, 0.1262, 0.4543], ["O", 0.1905, 0.0973, 0.5085], ["Zr", 0.4618, 0.3014, 0.7363], ["O", 0.2881, 0.6167, 0.5807], ["O", 0.2497, 0.1868, 0.7738], ["O", 0.5324, 0.9762, 0.6032], ["O", 0.6637, 0.8222, 0.2926], ["O", 0.7282, 0.0953, 0.8074], ["O", 0.942, 0.8072, 0.5212], ["O", 0.174, 0.4545, 0.683], ["Zr", 0.8961, 0.9264, 0.6965], ["Zr", 0.5667, 0.9547, 0.2882], ["Zr", 0.1742, 0.8243, 0.6764], ["O", 0.6091, 0.3538, 0.6763], ["O", 0.3132, 0.4675, 0.7846], ["O", 0.0068, 0.3851, 0.2278], ["O", 0.2646, 0.0201, 0.3559], ["O", 0.8838, 0.738, 0.3071], ["O", 0.3204, 0.3259, 0.6821], ["O", 0.8354, 0.1511, 0.5408], ["O", 0.9858, 0.5627, 0.5148], ["Zr", 0.7506, 0.2307, 0.7505], ["O", 0.6392, 0.7397, 0.8381], ["Zr", 0.0826, 0.3326, 0.4129], ["Zr", 0.5505, 0.7326, 0.4268], ["O", 0.135, 0.4281, 0.3347], ["Zr", 0.7933, 0.0571, 0.4642], ["O", 0.7256, 0.9133, 0.4014], ["Zr", 0.1886, 0.6002, 0.5024], ["Zr", 0.4176, 0.9649, 0.7634], ["O", 0.9679, 0.1729, 0.3566], ["O", 0.3247, 0.0137, 0.8286], ["Zr", 0.6847, 0.2639, 0.3991], ["Zr", 0.1512, 0.3012, 0.7441], ["O", 0.5555, 0.7357, 0.6055], ["Zr", 0.1553, 0.9032, 0.5291], ["O", 0.5892, 0.0552, 0.7078], ["Zr", 0.8264, 0.6191, 0.4812], ["O", 0.0233, 0.0085, 0.2767], ["O", 0.3746, 0.1035, 0.6913], ["O", 0.5547, 0.2076, 0.7767], ["O", 0.9341, 0.6553, 0.4156], ["O", 0.0057, 0.6342, 0.6669], ["Zr", 0.4742, 0.812, 0.5515], ["Zr", 0.8833, 0.5834, 0.3443], ["O", 0.3918, 0.764, 0.2924], ["O", 0.2835, 0.8118, 0.5254], ["Zr", 0.4963, 0.4208, 0.4111], ["O", 0.2538, 0.2921, 0.418], ["Zr", 0.409, 0.9952, 0.4074], ["O", 0.0348, 0.9147, 0.8603], ["O", 0.4641, 0.8175, 0.7811], ["O", 0.6733, 0.4435, 0.3724], ["O", 0.8413, 0.4488, 0.7375], ["O", 0.4116, 0.438, 0.5766], ["O", 0.1024, 0.6925, 0.327], ["O", 0.48, 0.2158, 0.4142], ["O", 0.1612, 0.5553, 0.4229], ["O", 0.1488, 0.249, 0.5912], ["Zr", 0.5667, 0.3891, 0.5543], ["O", 0.508, 0.0135, 0.2248], ["Zr", 0.3493, 0.5205, 0.6343], ["O", 0.7924, 0.7288, 0.6542], ["O", 0.8679, 0.2815, 0.4447], ["O", 0.9983, 0.9366, 0.3789], ["O", 0.9663, 0.0366, 0.7745], ["O", 0.2276, 0.9378, 0.451], ["O", 0.7136, 0.4006, 0.4855], ["O", 0.3574, 0.8336, 0.6844], ["O", 0.4619, 0.6489, 0.6959], ["Zr", 0.2523, 0.6432, 0.3458], ["O", 0.8441, 0.3674, 0.3373], ["H", 0.1994, 0.9597, 0.2067], ["H", 0.606, 0.7218, 0.2947], ["H", 0.0803, 0.4405, 0.2027], ["H", 0.4062, 0.9768, 0.2234], ["H", 0.9868, 0.9469, 0.8841], ["H", 0.3826, 0.1011, 0.8469], ["H", 0.6577, 0.7046, 0.8706], ["H", 0.8351, 0.0463, 0.919]]}, "definitions": "The barrier for holes is the channel's valence edge less the insulator's, and that for electrons is the insulator's conduction edge less the channel's. By our own rule, the glass's valence edge passes over one filled level for every 20 anions, which in oxides usually puts it 0.2 to 0.7 eV under the highest, and with nitrogen can put it further. Its conduction edge passes over up to as many empty levels that are spread over fewer than ten atoms.", "run_times": ["r²SCAN and HSE06 on the channel in our DFT code, 2 runs (3 to 12 atoms): 8 to 30 s each on 16 vCPUs (AMD EPYC, Intel Xeon).", "melt, quench and vibrations of the glass with PET-MAD, 6 runs (99 atoms): 888 to 1,535 s each on 4 vCPUs (AMD EPYC, Intel Xeon).", "r²SCAN relaxation of the glass in our DFT code, 6 runs (99 atoms): 70 to 394 s each on 16 vCPUs (AMD EPYC, Intel Xeon).", "levels of the glass in our DFT code, once with HSE06 and twice with dielectric-dependent PBE0, 6 runs (99 atoms): 195 to 486 s each on 16 vCPUs (AMD EPYC, Intel Xeon).", "melt and quench of the film with PET-MAD, 16 runs (123 atoms): 1,994 to 2,267 s each on 4 vCPUs (AMD EPYC).", "relaxation of the sheet on the film with PET-MAD and D3, 16 runs (159 atoms): 341 to 618 s each on 4 vCPUs (AMD EPYC).", "r²SCAN+rVV10 relaxation of the stack in our DFT code, 16 runs (159 atoms): 67 to 252 s each on 16 vCPUs (AMD EPYC, Intel Xeon)."]}